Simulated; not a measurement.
{"formula": "Ag2CrTe4", "space_group": "Imma", "property": "Bader charges", "method": {"name": "r²SCAN+rVV10, with Bader's analysis of the density", "program": "our DFT code", "known_error": "In our tests on over 100 crystals, our DFT code's and VASP's mean charges of an element differed by 0.01 e in the median, and by about 0.3 e at most, in perchlorates, where our DFT code's match a calculation with all the electrons."}, "notes": ["Sites are numbered by element in the order of the structure's list, and are given only where an element's atoms differ by 0.05 e or more.", "A Bader charge is not an oxidation state: in a salt it's usually smaller, and in an alloy it also counts how the atoms share the space.", "Our own script averages the atoms' charges, and gives any maximum of the density on a bond between two like atoms of a non-metal or metalloid to those atoms.", "Electrons between the atoms, as in an electride, count as an atom's unless the density has a maximum there.", "The values leave out spin–orbit coupling.", "The remaining notes are on the crystal's structure and ground state.", "r²SCAN+rVV10 can give a metal moments that are too large, or that the real one lacks, and can choose the wrong order."], "values": {"mean_charges_e": {"Ag": 0.13, "Cr": 1.0, "Te": -0.32}, "charges_of_unlike_sites_e": {"Te1": -0.4, "Te2": -0.23}, "mean_basin_volumes_Å3": {"Ag": 21.9, "Cr": 11.9, "Te": 34.1}}, "structure": {"cell": {"a": 7.98, "b": 8.409, "c": 11.462}, "sites": [["Ag", "4a", 0, 0, 0], ["Ag", "4e", 0, 0.25, 0.6349], ["Cr", "4c", 0.25, 0.25, 0.25], ["Te", "8h", 0, 0.0321, 0.2496], ["Te", "8i", 0.2353, 0.25, 0.0151]], "relaxed_in": "r²SCAN+rVV10", "starting_structure": "a calculated one from the Alexandria database"}, "ground_state": {"method": "r²SCAN+rVV10", "program": "our DFT code", "energy_above_hull_meV_per_atom": 80, "magnetic_order": "antiferromagnetic"}, "run_times": {"this_property": ["Our DFT code, r²SCAN+rVV10 single point with Bader charges (28 atoms, 144 k-points, spin-polarised): 2.4 min on 16 vCPUs (AMD EPYC)."]}}